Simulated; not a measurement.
{"formula": "Sr4Cu2WMoO12", "space_group": "P4/m", "property": "relaxed structure and formation energy", "method": {"name": "r²SCAN", "program": "dft", "known_error": "On oxides and halides in our tests, it missed measured formation enthalpies by 0.07 eV per atom and volumes by 1% on average. Its competing phases and elements may have used any of our builds. Put on one zero, their energies agreed within 0.13 meV per atom in nine of ten, but about one magnetic run in fifty ended in another state."}, "notes": ["A learned potential took the relaxation's first steps, and DFT finished it. No distortion of lower symmetry was looked for, except any that an order of spins or orbitals brings, so the crystal may be unstable against one.", "The values with spin–orbit coupling rest on a further run, with no atom moved and the spins started along c. All the others leave it out.", "The hull is built from a list of measured and predicted phases of these elements, in the same method. Most of those were relaxed by a learned potential and then loosely by DFT, which in a few left the potential's cell as it was.", "In our tests the cohesive energies of 22 transition metals missed by 0.4 eV per atom on average, and a compound carries its elements' errors in proportion.", "A label such as Cu1 counts that element's sites, in the structure's order.", "Our list of phases has no other structure of this formula, so none was compared.", "The relaxed crystal is itself among the listed phases, one from the Materials Project.", "r²SCAN can choose the wrong magnetic order, or give one to a crystal that really has none."], "caution": "Some of these results are doubtful; see the notes after them.", "structure": {"cell": {"a": 5.384, "c": 8.533}, "sites": [["Sr", "4i", 0, 0.5, 0.2489], ["Cu", "1a", 0, 0, 0], ["Cu", "1d", 0.5, 0.5, 0.5], ["W", "1b", 0, 0, 0.5], ["Mo", "1c", 0.5, 0.5, 0], ["O", "2g", 0, 0, 0.275], ["O", "2h", 0.5, 0.5, 0.2244], ["O", "4j", 0.207, 0.2984, 0], ["O", "4k", 0.1999, 0.7058, 0.5]], "relaxed_in": "r²SCAN", "before_relaxation": {"source": "a calculated one from the Alexandria database", "space_group": "P4/m", "cell": {"a": 5.435, "c": 8.743}, "sites": [["Sr", "4i", 0, 0.5, 0.2486], ["Cu", "1a", 0, 0, 0], ["Cu", "1d", 0.5, 0.5, 0.5], ["W", "1b", 0, 0, 0.5], ["Mo", "1c", 0.5, 0.5, 0], ["O", "2g", 0, 0, 0.2762], ["O", "2h", 0.5, 0.5, 0.2227], ["O", "4j", 0.2002, 0.3034, 0], ["O", "4k", 0.1944, 0.6986, 0.5]]}}, "values": {"formation_energy_eV_per_atom": -2.451, "energy_above_hull_meV_per_atom": 34, "cohesive_energy_eV_per_atom": 5.58, "band_gap_eV": 0.89, "density_g_per_cm3": 6.37, "volume_Å3_per_atom": 12.37, "magnetic_order": "antiferromagnetic", "kind_of_order_is_decided_in_this_method": true, "net_moment_μB_per_formula_unit": 0.0, "formation_energy_with_spin_orbit_eV_per_atom": -2.449, "band_gap_with_spin_orbit_eV": 0.88, "dimensions_of_bonding": 3, "is_polar": false, "nearest_neighbours_Å": {"Mo–O": 1.91, "W–O": 1.91, "Cu–O": 1.96, "Sr–O": 2.63}, "neighbours": {"Sr": "12 O (8 at 2.63 to 2.70 and 4 at 3.10 to 3.12 Å) [distorted SrO₁₂ cuboctahedron]", "Cu1 and Cu2": "6 O (4 at 1.96 and 2 at 2.35 Å) [CuO₆ octahedron, uneven bonds]", "W": "6 O (4 at 1.91 and 2 at 1.92 Å) [WO₆ octahedron]", "Mo": "6 O (4 at 1.91 and 2 at 1.92 Å) [MoO₆ octahedron]", "O1": "1 W at 1.92 Å, 1 Cu at 2.35 Å (W–O–Cu 180°) and 4 Sr at 2.70 Å", "O2": "1 Mo at 1.92 Å, 1 Cu at 2.35 Å (Mo–O–Cu 180°) and 4 Sr at 2.70 Å", "O3": "1 Mo at 1.91 Å, 1 Cu at 1.96 Å (Mo–O–Cu 159°) and 4 Sr (2 at 2.63 and 2 at 3.10 Å)", "O4": "1 W at 1.91 Å, 1 Cu at 1.96 Å (W–O–Cu 159°) and 4 Sr (2 at 2.64 and 2 at 3.12 Å)"}, "shortest_distances_of_other_pairs_Å": {"Sr–Cu": 3.43, "Sr–Mo": 3.43, "Sr–W": 3.44, "Sr–Sr": 3.81, "Cu–W": 3.81, "Cu–Mo": 3.81}, "lowest_mixture_of_other_formulas": [{"formula": "Sr2WO5", "space_group": "C2/m", "share_of_atoms": 0.4, "formation_energy_eV_per_atom": -2.97, "structure_is_from": "our own calculations"}, {"formula": "SrMoO4", "space_group": "I4_1/a", "share_of_atoms": 0.3, "formation_energy_eV_per_atom": -2.772, "structure_is_from": "the Materials Project"}, {"formula": "SrCuO2", "space_group": "Cmcm", "share_of_atoms": 0.2, "formation_energy_eV_per_atom": -1.941, "structure_is_from": "the Materials Project"}, {"formula": "CuO", "space_group": "C2/c", "share_of_atoms": 0.1, "formation_energy_eV_per_atom": -0.771, "structure_is_from": "the Materials Project"}], "energy_above_that_mixture_meV_per_atom": 34}, "notes_on_the_results": {"notes": ["Through its 12 O, Sr shares faces with 6 Sr, 4 Cu, 2 W and 2 Mo, and corners with 12 Sr. Through its 6 O, Cu1 shares faces with 8 Sr, and corners with 2 W and 4 Mo. Through its 6 O, Cu2 shares faces with 8 Sr, and corners with 4 W and 2 Mo. Through its 6 O, W shares faces with 8 Sr, and corners with 6 Cu. Through its 6 O, Mo shares faces with 8 Sr, and corners with 6 Cu.", "The formation energy is relative to fcc Sr (ferromagnetic in r²SCAN, unlike the real metal; the moments lower that metal by about 8 meV per Sr atom), fcc Cu, bcc W, bcc Mo and O₂ molecules.", "Whether the band gap is direct is left open, since the calculated cell, of 40 atoms, is nearly 4 copies of a smaller one, whose bands it folds together.", "Without a U, the gap in r²SCAN of a compound with moments on an open d shell can be several times too narrow."]}, "run_times": {"relaxation_and_ground_state": ["The learned potential PET-MAD, first guess at the structure, which DFT may not use (20 atoms): 14 s on 4 vCPUs (Intel Xeon).", "r²SCAN single point, 4 runs (20 atoms): from 8 s (72 k-points, light settings) to 13 s (72 k-points, spin-polarised, light settings) on 4 vCPUs (AMD EPYC), summing to 44 s.", "r²SCAN single point, 9 runs (spin-polarised): from 9 s (20 atoms, 96 k-points, light settings) to 55 s (40 atoms, 96 k-points) on 16 vCPUs (AMD EPYC), summing to 3.7 min.", "r²SCAN relaxation, 2 runs (spin-polarised): 17 s (20 atoms, 72 k-points, 6 steps) and 80 s (40 atoms, 96 k-points, 5 steps) on 16 vCPUs (AMD EPYC).", "r²SCAN single point with band energies, 4 runs (40 atoms, spin-polarised): from 43 s (30 k-points, bands at 15 k-points) to 3.5 min (96 k-points, bands at 112 k-points) on 16 vCPUs (AMD EPYC), summing to 8.1 min.", "r²SCAN+SOC single point with band energies (40 atoms, 30 k-points, bands at 15 k-points): 2.2 min on 16 vCPUs (AMD EPYC).", "Together these used 4.2 vCPU-hours."]}}